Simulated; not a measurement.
{"formula": "BPS4", "space_group": "P222", "property": "electric field gradients and quadrupole couplings", "method": {"name": "r²SCAN+rVV10", "program": "dft", "known_error": "In our tests on 74 crystals, 83 quadrupole couplings of various elements lay typically 10% from the measured ones, and within 25% four times in five, though small ones can be far off."}, "notes": ["The gradients are for atoms at rest. Vzz is the tensor's principal value of largest size. A coupling is the size of eQVzz/h, for the isotope's tabulated quadrupole moment Q (Stone, IAEA, INDC(NDS)-0833, 2021). A site's number counts its element's sites in the structure's order.", "The remaining notes are on the crystal's structure and ground state.", "The gap in r²SCAN+rVV10 is typically 20 to 30% too narrow, by our tests."], "caution": "Some of these results are doubtful; see the notes after them.", "values": {"sites": {"B1": {"Vzz_1e21_V_per_m2": 0.033, "asymmetry": 0.15, "Vzz_axis": "along a", "isotope": "11B", "quadrupole_coupling_size_MHz": 0.033, "highest_NQR_line_MHz": 0.016}, "B2": {"Vzz_1e21_V_per_m2": -0.038, "asymmetry": 0.34, "Vzz_axis": "along a", "isotope": "11B", "quadrupole_coupling_size_MHz": 0.037, "highest_NQR_line_MHz": 0.019}, "P1": {"Vzz_1e21_V_per_m2": -0.33, "asymmetry": 0.98}, "P2": {"Vzz_1e21_V_per_m2": 0.136, "asymmetry": 0.92}, "S1": {"Vzz_1e21_V_per_m2": 17.6, "asymmetry": 0.87, "isotope": "33S", "quadrupole_coupling_size_MHz": 29.5, "highest_NQR_line_MHz": 16.5}, "S2": {"Vzz_1e21_V_per_m2": 17.4, "asymmetry": 0.92, "isotope": "33S", "quadrupole_coupling_size_MHz": 29.1, "highest_NQR_line_MHz": 16.5}}}, "structure": {"cell": {"a": 5.27, "b": 5.265, "c": 9.187}, "sites": [["B", "1a", 0, 0, 0], ["B", "1g", 0, 0.5, 0.5], ["P", "1b", 0.5, 0, 0], ["P", "1d", 0, 0, 0.5], ["S", "4u", 0.2042, 0.2667, 0.3871], ["S", "4u", 0.2351, 0.2033, 0.8863]], "relaxed_in": "r²SCAN+rVV10", "starting_structure": "a calculated one from the Open Quantum Materials Database"}, "ground_state": {"method": "r²SCAN+rVV10", "program": "dft", "energy_above_hull_meV_per_atom": 12, "magnetic_order": "none"}, "notes_on_the_results": {"notes": ["By Löwdin's projections, B1's p orbital along the axis of Vzz holds 0.74 electrons, and the two across it 0.77 each on average; B2's p orbital along the axis of Vzz holds 0.77 electrons, and the two across it 0.76 each on average. These counts move charge from anions to cations, so they compare only between sites with like neighbours, and to about 0.03 electron. In our tests an imbalance of under 0.2 electron followed the gradient poorly.", "Where the asymmetry is near 1, Vzz's sign and axis say little.", "The remaining notes are on the crystal's structure and ground state.", "The crystal lies 12 meV per atom above another structure of this formula, one from our own calculations in space group P2_1/c, whose strongest bonds, judged by their lengths, form layers."]}, "run_times": {"this_property": ["r²SCAN+rVV10 single point with electric field gradients (12 atoms, 150 k-points): 15 s on 4 vCPUs (AMD EPYC).", "r²SCAN+rVV10 single point (12 atoms, 150 k-points): 24 s on 4 vCPUs (AMD EPYC).", "Together these used 2.6 vCPU-minutes."]}}